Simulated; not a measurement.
{"material": "amorphous Nb₀.₈Ho₀.₂O₂.₃ on GaN", "family": "amorphous insulators on GaN and silicon carbide", "design": {"channel": "GaN", "host": "Nb", "guest": "Ho", "share": 0.2, "nitrogen": 0}, "what": "one cell of amorphous Nb₀.₈Ho₀.₂O₂.₃", "formula": "Ho6Nb24O69", "method": "Quenched from the melt with the learned potential PET-MAD, which also gave the vibrations, and relaxed with its cell in r²SCAN (our DFT code). The gap with vibrations is from one snapshot, so its difference from the gap at rest is noisy. A gap is at Γ. It passes over one filled level for every 20 anions, and up to as many empty ones that are spread over fewer than ten atoms. Our DFT code is version 0.2.0, and VASP is version 6.6.1, in our patched build r10. PET-MAD gives forces in two ways, as the gradient of its energy and by a quicker direct prediction, which needn't agree with it. This cell was quenched with the gradient, and the glasses in the method's own check against measurements with the direct forces. The optical permittivity is from r²SCAN in VASP.", "check_against_measurements": {"summary": "Barriers for holes were compared with 18 photoemission values from three groups, mostly of simple oxides on GaN. A change of insulator within one group's values was 0.63 eV off, against 1.03 eV for predicting no change, but among the metal oxides alone it was hardly better than predicting no change. Barriers for electrons failed the same check (1.6 eV off, no better than no change), and oxynitrides, the interface's own dipole and the other properties are unchecked.", "properties": {"barrier for holes": {"bar": "missed, with an error in a change of 0.63 eV, where 0.5 was allowed and predicting no change gives 1.03", "least_change_taken_as_resolved": "0.65 eV"}}, "failed": {"barrier for electrons": "an error in a change of 1.63 eV, against a bar of 0.50 and 1.60 for predicting no change"}}, "known_limit": "Against 12 measured cases on GaN and SiC, ten of this method's conduction edges were within about 0.8 eV, as often high as low. MgO's was about 3 eV too low, and that of an oxide of Al and Ti 1.5 eV too high. So a change in the barrier for electrons between insulators was no better than predicting none. Where our DFT code holds a lanthanide's 4f shell in the core, it uses pslibrary's PAW files with an added f projector. That projector was set by agreement with VASP, so a repeat in VASP isn't wholly independent.", "caveats": ["The learned potential treated Ho as Y. DFT has Ho with its 4f shell in the core, so the edges leave out any 4f levels.", "By our own rule, a cell is partly crystallised if its cations' strongest Bragg peak is over half a perfect crystal's. Glassy ones have 0.15 to 0.4 of it, and some lie between.", "The hybrid's gaps of these glasses can miss those of real films by about 2 eV either way. Silica's is 9.9 eV against a measured 8.9 (Afanas'ev and Stesmans, 2000), and MgO's barriers on GaN are 2.3 eV for holes and 0.1 for electrons, against a measured 1.2 and 2.8 (Supardan and colleagues, 2019)."], "quench_ps": 13.8, "partly_crystallised": false, "density_g_cm3": 4.739, "optical_permittivity_zz": 4.08, "gap_ev": {"r2scan": 3.367, "hse06": 4.397, "dielectric_dependent_pbe0": 5.118, "dielectric_dependent_pbe0_with_vibrations": 4.839}, "cations": {"Ho": {"anions_around": 7.667, "median_bond_angstrom": 2.339}, "Nb": {"anions_around": 5.5, "median_bond_angstrom": 1.957}}, "largest_force_left_ev_angstrom": 0.036, "structure_from_learned_potential": {"lattice_angstrom": [[11.652, 0.0, 0.0], [0.0, 11.652, 0.0], [0.0, 0.0, 11.652]], "sites_fractional": [["Ho", 0.1407, 0.2315, 0.6586], ["O", 0.5565, 0.1268, 0.2703], ["O", 0.9356, 0.0507, 0.9769], ["O", 0.1642, 0.9827, 0.3012], ["Nb", 0.485, 0.183, 0.4341], ["Nb", 0.5704, 0.9484, 0.5131], ["Nb", 0.223, 0.7726, 0.8222], ["Nb", 0.2622, 0.2386, 0.0042], ["O", 0.3387, 0.1602, 0.3462], ["O", 0.7296, 0.8638, 0.2171], ["O", 0.9848, 0.6692, 0.6562], ["Nb", 0.6496, 0.7535, 0.3172], ["O", 0.6194, 0.5263, 0.9325], ["O", 0.5533, 0.452, 0.1669], ["O", 0.1473, 0.4095, 0.0053], ["Nb", 0.1593, 0.822, 0.2683], ["Nb", 0.3464, 0.5359, 0.6311], ["O", 0.1762, 0.8205, 0.6837], ["Ho", 0.2086, 0.5022, 0.1544], ["O", 0.0617, 0.4782, 0.5248], ["O", 0.0298, 0.8226, 0.1821], ["O", 0.2496, 0.059, 0.9776], ["O", 0.3347, 0.835, 0.257], ["O", 0.099, 0.0711, 0.769], ["O", 0.7962, 0.5024, 0.1366], ["Ho", 0.6674, 0.1164, 0.7458], ["O", 0.1015, 0.2021, 0.9826], ["O", 0.0142, 0.5744, 0.1582], ["Nb", 0.8746, 0.6245, 0.7675], ["Nb", 0.9, 0.5525, 0.2676], ["Ho", 0.3047, 0.9699, 0.6501], ["O", 0.4239, 0.0359, 0.5098], ["O", 0.8886, 0.3041, 0.0112], ["O", 0.0319, 0.329, 0.7832], ["Nb", 0.641, 0.0003, 0.1992], ["Nb", 0.1883, 0.1195, 0.39], ["O", 0.9609, 0.6319, 0.3989], ["Nb", 0.4175, 0.9952, 0.9571], ["O", 0.213, 0.6986, 0.1445], ["O", 0.314, 0.3263, 0.1317], ["Nb", 0.3831, 0.7351, 0.1451], ["O", 0.666, 0.9523, 0.6417], ["O", 0.5487, 0.7263, 0.8192], ["O", 0.3213, 0.9068, 0.8332], ["O", 0.9705, 0.272, 0.566], ["O", 0.9436, 0.5216, 0.9027], ["Nb", 0.6711, 0.4446, 0.063], ["O", 0.3902, 0.4933, 0.477], ["O", 0.5765, 0.918, 0.3445], ["O", 0.3962, 0.6012, 0.0077], ["O", 0.5108, 0.613, 0.6172], ["O", 0.4482, 0.4639, 0.7706], ["Nb", 0.0688, 0.6332, 0.5207], ["O", 0.3903, 0.8362, 0.0237], ["O", 0.5028, 0.0207, 0.8348], ["Nb", 0.4746, 0.5916, 0.8723], ["Nb", 0.8563, 0.3086, 0.6806], ["O", 0.5465, 0.9776, 0.0778], ["O", 0.3682, 0.5701, 0.2439], ["O", 0.4171, 0.1563, 0.0237], ["O", 0.5428, 0.248, 0.7946], ["O", 0.8324, 0.207, 0.8065], ["O", 0.3191, 0.1554, 0.7053], ["O", 0.2751, 0.3964, 0.6614], ["O", 0.54, 0.7267, 0.1989], ["O", 0.4995, 0.33, 0.3441], ["Nb", 0.0531, 0.3442, 0.4067], ["O", 0.7654, 0.0964, 0.1502], ["Nb", 0.0089, 0.3784, 0.9316], ["Ho", 0.4954, 0.2613, 0.1577], ["O", 0.338, 0.6525, 0.7724], ["Nb", 0.4104, 0.2871, 0.7293], ["O", 0.6205, 0.1056, 0.4798], ["Nb", 0.0897, 0.0378, 0.9186], ["O", 0.5862, 0.5937, 0.3741], ["O", 0.0563, 0.1984, 0.3275], ["O", 0.2283, 0.624, 0.5756], ["Nb", 0.4727, 0.4957, 0.3396], ["O", 0.1406, 0.6597, 0.8989], ["O", 0.7418, 0.6843, 0.6949], ["Nb", 0.5894, 0.7376, 0.6565], ["O", 0.7019, 0.0777, 0.9245], ["O", 0.174, 0.058, 0.5352], ["O", 0.8344, 0.4658, 0.715], ["O", 0.4677, 0.8518, 0.6156], ["O", 0.8826, 0.7294, 0.883], ["O", 0.3098, 0.3031, 0.8718], ["O", 0.1087, 0.8757, 0.9297], ["Ho", 0.0165, 0.7197, 0.0187], ["O", 0.642, 0.7828, 0.4898], ["O", 0.9055, 0.4108, 0.3417], ["Nb", 0.8106, 0.1516, 0.0014], ["O", 0.1408, 0.7499, 0.4078], ["O", 0.4628, 0.2704, 0.5667], ["O", 0.1851, 0.274, 0.4812], ["O", 0.7256, 0.2582, 0.6195], ["O", 0.6611, 0.2867, 0.0488], ["O", 0.7784, 0.6642, 0.2884], ["O", 0.1383, 0.4311, 0.3094]]}, "structure_after_r2scan": {"lattice_angstrom": [[11.84, 0.248, 0.311], [0.248, 11.511, -0.023], [0.311, -0.023, 11.129]], "sites_fractional": [["Ho", 0.1561, 0.2429, 0.6548], ["O", 0.5874, 0.1406, 0.2874], ["O", 0.9325, 0.0599, 0.9531], ["O", 0.1738, 0.9909, 0.2825], ["Nb", 0.4851, 0.1761, 0.4262], ["Nb", 0.5456, 0.9302, 0.5141], ["Nb", 0.2223, 0.7719, 0.8477], ["Nb", 0.2434, 0.2521, 0.0021], ["O", 0.36, 0.1548, 0.3051], ["O", 0.7111, 0.8468, 0.1754], ["O", 0.986, 0.6671, 0.6708], ["Nb", 0.6508, 0.7404, 0.3128], ["O", 0.6308, 0.5143, 0.9316], ["O", 0.565, 0.4271, 0.1551], ["O", 0.13, 0.4086, 0.0088], ["Nb", 0.1487, 0.8308, 0.2832], ["Nb", 0.3565, 0.5433, 0.6379], ["O", 0.1675, 0.8153, 0.7086], ["Ho", 0.218, 0.5273, 0.119], ["O", 0.0838, 0.4717, 0.534], ["O", 0.0156, 0.8311, 0.211], ["O", 0.2359, 0.0716, 0.0032], ["O", 0.3369, 0.8264, 0.3011], ["O", 0.1252, 0.0735, 0.767], ["O", 0.7865, 0.4977, 0.1553], ["Ho", 0.669, 0.1085, 0.7109], ["O", 0.0801, 0.2086, 0.9966], ["O", 0.007, 0.5838, 0.1506], ["Nb", 0.8694, 0.6204, 0.7778], ["Nb", 0.9017, 0.5523, 0.2708], ["Ho", 0.2842, 0.9681, 0.651], ["O", 0.4089, 0.0305, 0.4842], ["O", 0.853, 0.3163, 0.01], ["O", 0.0179, 0.3163, 0.7849], ["Nb", 0.6458, 0.9964, 0.1883], ["Nb", 0.2111, 0.1258, 0.372], ["O", 0.9747, 0.6227, 0.4065], ["Nb", 0.4062, 0.0045, 0.9585], ["O", 0.214, 0.7175, 0.1636], ["O", 0.3147, 0.3466, 0.1132], ["Nb", 0.3849, 0.7441, 0.1699], ["O", 0.6459, 0.9126, 0.6499], ["O", 0.5467, 0.7381, 0.853], ["O", 0.3085, 0.9123, 0.8468], ["O", 0.9916, 0.2686, 0.5563], ["O", 0.9292, 0.514, 0.9037], ["Nb", 0.6948, 0.4195, 0.0531], ["O", 0.4261, 0.5214, 0.4821], ["O", 0.5872, 0.9145, 0.3409], ["O", 0.3928, 0.6017, 0.0129], ["O", 0.5169, 0.6119, 0.6686], ["O", 0.44, 0.4494, 0.7922], ["Nb", 0.0766, 0.6329, 0.5292], ["O", 0.392, 0.8543, 0.0485], ["O", 0.4985, 0.0118, 0.8318], ["Nb", 0.4844, 0.5841, 0.8765], ["Nb", 0.864, 0.3053, 0.6626], ["O", 0.5279, 0.0242, 0.0893], ["O", 0.3709, 0.5695, 0.2426], ["O", 0.4021, 0.1765, 0.9912], ["O", 0.5469, 0.2352, 0.7817], ["O", 0.8157, 0.2054, 0.7964], ["O", 0.3326, 0.148, 0.691], ["O", 0.2901, 0.4004, 0.65], ["O", 0.54, 0.7168, 0.1967], ["O", 0.4752, 0.3302, 0.3368], ["Nb", 0.0807, 0.3598, 0.3932], ["O", 0.7689, 0.0797, 0.133], ["Nb", 0.9943, 0.3685, 0.9402], ["Ho", 0.486, 0.2449, 0.1458], ["O", 0.3361, 0.6538, 0.7891], ["Nb", 0.4128, 0.2805, 0.7258], ["O", 0.6021, 0.0863, 0.518], ["Nb", 0.0904, 0.0452, 0.9246], ["O", 0.6162, 0.5725, 0.3456], ["O", 0.0944, 0.2145, 0.3], ["O", 0.2346, 0.6256, 0.5803], ["Nb", 0.4854, 0.494, 0.3238], ["O", 0.1421, 0.6604, 0.9419], ["O", 0.7386, 0.685, 0.7044], ["Nb", 0.5929, 0.7503, 0.689], ["O", 0.7064, 0.0423, 0.8943], ["O", 0.1772, 0.0684, 0.5256], ["O", 0.8376, 0.4638, 0.7005], ["O", 0.4445, 0.8492, 0.6224], ["O", 0.8729, 0.73, 0.8959], ["O", 0.2674, 0.2943, 0.8461], ["O", 0.101, 0.8822, 0.9543], ["Ho", 0.9963, 0.7438, 0.0354], ["O", 0.6144, 0.7625, 0.4868], ["O", 0.926, 0.407, 0.3427], ["Nb", 0.7875, 0.1431, 0.9689], ["O", 0.1275, 0.7726, 0.4374], ["O", 0.473, 0.2775, 0.5597], ["O", 0.2116, 0.2788, 0.4654], ["O", 0.7477, 0.2491, 0.5878], ["O", 0.6533, 0.259, 0.0278], ["O", 0.8, 0.6868, 0.3031], ["O", 0.1523, 0.4571, 0.2923]]}, "run_times": ["r²SCAN and HSE06 on the channel's crystal in our DFT code (4 atoms): 11 s on 16 vCPUs (Intel Xeon).", "melt and quench of the insulator on the channel with PET-MAD, 10 runs (276 atoms): 977 to 2,527 s each on 16 vCPUs (AMD EPYC).", "r²SCAN relaxation of the stack in our DFT code, 10 runs (366 atoms): 427 to 1,225 s each on 16 vCPUs (AMD EPYC, Intel Xeon).", "melt, quench and vibrations of the glass with PET-MAD, on its energy's gradient, 6 runs (99 atoms): 2,725 to 3,646 s each on 4 vCPUs (AMD EPYC).", "r²SCAN relaxation of the glass in our DFT code, 6 runs (99 atoms): 156 to 607 s each on 16 vCPUs (AMD EPYC, Intel Xeon).", "levels of the glass in our DFT code, once with HSE06 and twice with dielectric-dependent PBE0, 6 runs (99 atoms): 258 to 569 s each on 16 vCPUs (AMD EPYC, Intel Xeon)."]}